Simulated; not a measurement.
{"property": "core-level binding energies and their shifts (XPS)", "surface": "bare NiAl(110)", "species": "HCOOH (formic acid), adsorbed whole. 2 of its O are each bonded to 1 Al of the surface; its C is bonded to 1 Ni of the surface.", "structure_from": "r²SCAN+rVV10 in our DFT code relaxed it, after a search with a learned potential. It's the lowest structure found in which the adsorbate stays whole, and its reactions, which may lead lower, weren't searched for. In that functional it lies at -0.91 eV from the clean slab and the free adsorbate.", "series": ["Core levels after adsorption of the carboxylic acids, RCOOH, on bare NiAl(110), changing the group R", "Core levels after adsorption of HCOOH on bare silicides and aluminides, changing the compound"], "slab": "The slab was cut from the bulk crystal, with 4 atomic layers. The lowest 2 are held at the bulk's places. Here its cell has 32 Ni, 32 Al, 2 O, C and 2 H in all, on 0.92 nm², which makes 1.08 of the added species per nm².", "definition": "A binding energy is the energy that takes one electron out of that atom's core shell, with the other electrons relaxed and the nuclei held, as in the main line of an X-ray photoelectron spectrum (XPS). It counts from the Fermi level. For a shift from a gas, the clean face's work function is added. A shift is this line less the other, so that a positive one is a higher binding energy. Its initial-state part is the change in the depth of the shell's Kohn–Sham level without a hole, and its final-state part is the rest, which is negative where the hole is better screened. Satellites, multiplets and vibrations are left out.", "method": "Plane-wave PAW DFT in VASP 6.6.1, in r²SCAN, RPBE and PBEsol, all on that one structure, with a cutoff of 450 eV, real-space projectors, Gaussian smearing of 0.15 eV, a Γ-centred 3×3 mesh, and the Coulomb kernel cut off across the vacuum. The PAW files are Ni, Al_GW, O, C and H. Each energy is the difference of two self-consistent total energies, with and without the hole (ΔSCF). The hole is spherical and has no spin, and the rest of the core is frozen. The runs have no spin. The electron goes to the Fermi level. Our own classical correction, for a charge and its mirror image with the calculated dipole, takes out the repulsion of the hole's periodic images. Charges are Bader's, from critic2, and count the hole's own. They're only a rough guide to a shift, since a hole makes its atom's basin swell, and the border between two atoms of one element moves easily. So a species' gain of Bader electrons overstates what the hole draws from the slab, most of all where its atom is bonded to the surface. A bond here is a distance within about 0.4 Å of the sum of two covalent radii.", "scale": "The calculation gives only differences, so each functional is made to match one measured line of each element, which no shift depends on: O 1s at 539.9 eV in H2O gas (as given by Ozaki et al., 2016); C 1s at 290.84 eV in CH4 gas (as given by Wang and Chong, 2025); Ni 2p3/2 at 852.8 eV from the Fermi level in NiAl (as given by Hsu et al., 1988); Al 2p3/2 at 72.7 eV from the Fermi level in aluminium (as given by Preobrajenski et al., 2021).", "known_errors": "Our lab check was on faces of metals, clean and with atoms or small molecules. r²SCAN missed 19 measured shifts of the substrate's own top atoms by 0.07 eV on average, or 20% of their mean size (RPBE by 0.06 eV and PBEsol by 0.06 eV), and by 0.1 at most, and had the right sign in 15 of the 15 of 0.2 eV or more. It missed 34 binding energies by 0.20 eV on average, or 0.05% (RPBE by 0.26 eV and PBEsol by 0.27 eV), and by 0.7 at most. In a change of those from one species or surface to another it missed by 0.29 eV, or 23% of the changes' mean size. That met our own marks. It had no case like this one, with such a species on this sort of substrate, so these values' errors may be larger. The scale of Al is set in a metallic crystal, and carries over to other materials less well. On such scales r²SCAN's binding energies of gases were off from measurements by -0.1 to +0.1 eV for Sn, -1.2 to -0.3 eV for Ti, -1.1 to -0.3 eV for Cr, +0.3 to +0.4 eV for Fe and +0.2 to +0.9 eV for Co (at most 0.3%), and no other element was tested. A distance between such a line and another element's has that error too, and shifts between like compounds should be surer. On the molecules by which we chose the PAW files, r²SCAN's shifts differed on average from those of all-electron PySCF, whose whole core relaxes, by 0.03 eV for O (2%; 8 molecules; 0.05 eV in the final-state part alone), 0.05 eV for C (1%; 10 molecules; 0.03 eV in the final-state part alone), 0.08 eV for Ni (8%; 3 molecules; 0.23 eV in the final-state part alone) and 0.15 eV for Al (6%; 6 molecules; 0.09 eV in the final-state part alone). In tests on Al, Cu or Ru, a line moved by 0.02 eV on average and 0.07 at most with the holes twice as far apart, at the same coverage (6 holes, in PBEsol); by 0.01 eV on average and 0.02 at most with a finer k-mesh (6 holes, in PBEsol); by 0.04 eV on average and 0.14 at most with a cutoff of 600 eV and exact projectors (6 holes, in r²SCAN). At the top of a tall species the holes' distance moved one by 0.11 eV. No thicker slab of a metal was tested. No shift of a surface species from a free molecule was checked against measurements, and such a one also has the error of the face's vacuum level. The lines are for this coverage, and include the field of the species in the other cells. In three PBEsol tests outside metals, a quarter of the coverage moved a line by 0.14 to 0.37 eV, or 14 to 27% of the species' change to the vacuum level. A line also depends on its structure: bonds 0.02 Å shorter moved one molecule's Hf 4f by 0.22 eV.", "substrate": {"about": "Its own lines are of a hole in a supercell of 128 atoms of the bulk crystal, at the slab's calculated lattice. The scales' crystals have lattices of their own, so even a pure metal's line can differ a little from the one that sets its scale.", "binding_energy_eV": {"Ni 2p3/2": {"r²SCAN": 852.87, "RPBE": 852.87, "PBEsol": 852.87}, "Al 2p3/2": {"r²SCAN": 72.42, "RPBE": 72.48, "PBEsol": 72.46}}, "clean_face's_work_function_eV": {"r²SCAN": 4.83, "RPBE": 4.62, "PBEsol": 4.81}, "work_function_with_the_species_in_r²SCAN_eV": 4.47}, "lines": [{"line": "O 1s", "atom": "O1", "which_is": "O in HCOOH, bonded to C, and to Al of the surface", "atoms_like_it_with_itself": 1, "bond_lengths_ang": {"C": [1.35], "surface Al": [1.8]}, "height_over_the_clean_face's_outermost_heavy_atom_ang": 1.8, "binding_energy_eV": {"r²SCAN": 530.61, "RPBE": 530.64, "PBEsol": 530.8}, "shifts": [{"from": "free HCOOH's O bonded to C", "eV": {"RPBE": -3.54, "PBEsol": -3.35}, "initial-state_part_in_r²SCAN_eV": 0.26, "final-state_part_in_r²SCAN_eV": -3.71}], "in_r²SCAN": {"bader_charge_without_and_with_the_hole_e": [-1.35, -0.82], "species'_gain_of_bader_electrons_with_the_hole": 0.54, "correction_for_the_hole's_images_already_included_eV": -0.02}}, {"line": "C 1s", "atom": "C2", "which_is": "C in HCOOH, bonded to H and 2 O, and to Ni of the surface", "atoms_like_it_with_itself": 1, "bond_lengths_ang": {"H": [1.09], "O": [1.35, 1.57], "surface Ni": [1.96]}, "height_over_the_clean_face's_outermost_heavy_atom_ang": 1.7, "binding_energy_eV": {"r²SCAN": 286.13, "RPBE": 286.11, "PBEsol": 286.24}, "shifts": [{"from": "free HCOOH's C bonded to H and 2 O", "eV": {"r²SCAN": -4.77, "RPBE": -4.71, "PBEsol": -4.54}, "initial-state_part_in_r²SCAN_eV": -0.33, "final-state_part_in_r²SCAN_eV": -4.44}], "in_r²SCAN": {"bader_charge_without_and_with_the_hole_e": [0.75, -0.09], "species'_gain_of_bader_electrons_with_the_hole": 0.72, "correction_for_the_hole's_images_already_included_eV": -0.01}}, {"line": "O 1s", "atom": "O3", "which_is": "O in HCOOH, bonded to H and C, and to Al of the surface", "atoms_like_it_with_itself": 1, "bond_lengths_ang": {"H": [0.97], "C": [1.57], "surface Al": [1.89]}, "height_over_the_clean_face's_outermost_heavy_atom_ang": 1.9, "binding_energy_eV": {"r²SCAN": 532.73, "RPBE": 532.72, "PBEsol": 532.82}, "shifts": [{"from": "free HCOOH's O bonded to H and C", "eV": {"r²SCAN": -3.2, "RPBE": -3.31, "PBEsol": -3.14}, "initial-state_part_in_r²SCAN_eV": 0.32, "final-state_part_in_r²SCAN_eV": -3.52}], "in_r²SCAN": {"bader_charge_without_and_with_the_hole_e": [-1.28, -0.84], "species'_gain_of_bader_electrons_with_the_hole": 0.5, "correction_for_the_hole's_images_already_included_eV": -0.02}}, {"line": "Ni 2p3/2", "atom": "Ni4", "which_is": "surface Ni bonded to 6 Al and 4 Ni, and to C of the species", "atoms_like_it_with_itself": 1, "bond_lengths_ang": {"Al": [2.41, 2.43, 2.45, 2.45, 2.58, 2.68], "Ni": [2.76, 2.84, 2.91, 3.01], "species C": [1.96]}, "height_over_the_clean_face's_outermost_heavy_atom_ang": -0.1, "binding_energy_eV": {"r²SCAN": 853.12, "RPBE": 853.08, "PBEsol": 853.06}, "shifts": [{"from": "the substrate's own line", "eV": {"r²SCAN": 0.25, "RPBE": 0.21, "PBEsol": 0.19}, "initial-state_part_in_r²SCAN_eV": 0.3, "final-state_part_in_r²SCAN_eV": -0.05}], "in_r²SCAN": {"bader_charge_without_and_with_the_hole_e": [-1.33, -0.69], "correction_for_the_hole's_images_already_included_eV": 0.0}}, {"line": "Al 2p3/2", "atom": "Al5", "which_is": "surface Al bonded to 6 Ni and 4 Al, and to O of the species", "atoms_like_it_with_itself": 2, "bond_lengths_ang": {"Ni": [2.43, 2.51, 2.57, 2.58, 2.59, 2.68], "Al": [2.82, 2.96, 3.0, 3.01], "species O": [1.8]}, "height_over_the_clean_face's_outermost_heavy_atom_ang": 0.1, "binding_energy_eV": {"r²SCAN": 72.67, "RPBE": 72.71, "PBEsol": 72.69}, "shifts": [{"from": "the substrate's own line", "eV": {"r²SCAN": 0.24, "RPBE": 0.24, "PBEsol": 0.23}, "initial-state_part_in_r²SCAN_eV": 0.21, "final-state_part_in_r²SCAN_eV": 0.03}], "in_r²SCAN": {"bader_charge_without_and_with_the_hole_e": [1.89, 0.62], "range_of_the_like_atoms'_initial-state_shifts_from_this_one_eV": [0.0, 0.25], "correction_for_the_hole's_images_already_included_eV": 0.0}}], "agreement_of_the_functionals": {"shifts_whose_sign_they_agree_on": 5, "shifts_whose_sign_they_disagree_on": 0, "their_mean_span": "0.13 eV, or 6% of the shifts' mean size"}, "clean_face's_top_atoms'_binding_energies_in_r²SCAN_eV": ["Al bonded to 6 Ni and 4 Al, 0.0 Å deep: 72.25", "Ni bonded to 6 Al and 4 Ni, 0.2 Å deep: 852.50", "Al bonded to 8 Ni and 6 Al, 2.1 Å deep: 72.27", "Ni bonded to 8 Al and 6 Ni, 2.1 Å deep: 852.83"], "structure": {"about": "In Å, with z along the outward normal. The atoms with lines are numbered, and the rest of the species and the slab's nearest atoms follow.", "cell_ang": [[11.43, 0.0, 0.0], [-5.715, 8.082, 0.0], [0.0, 0.0, 19.0]], "atoms": ["O1 0.00 0.00 0.00", "C2 -1.06 0.82 -0.11", "O3 -2.33 -0.08 0.11", "Ni4 -1.20 1.63 -1.89", "Al5 0.35 -0.55 -1.68", "H -2.05 -0.81 0.69", "H -1.14 1.53 0.72", "Al -2.66 -0.49 -1.71", "Al -2.61 3.57 -1.80", "Al -2.59 1.53 -3.88", "Ni 1.74 -2.52 -2.01", "Al 0.27 1.53 -3.85", "Al 0.29 3.57 -1.82", "Ni -1.17 -2.51 -2.03", "Ni 1.69 -0.48 -3.87", "Ni 1.81 1.56 -2.02", "Ni -1.15 -0.49 -3.79", "Ni -1.16 3.52 -3.89", "Al 3.17 -0.50 -1.79", "Ni -4.11 1.56 -2.03", "Al 0.28 -2.51 -3.90"]}, "run_times": ["the ground state of a slab in VASP, in PBEsol and then RPBE and then r²SCAN (69 atoms): 1,092 s on 16 vCPUs (Intel Xeon).", "a core hole of a slab in VASP, in PBEsol and then RPBE and then r²SCAN, 5 runs (69 atoms): 631 to 824 s each on 16 vCPUs (AMD EPYC, Intel Xeon)."]}